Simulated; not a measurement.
{"formula": "K2MgHgI6", "space_group": "P1", "property": "electric field gradients and quadrupole couplings", "method": {"name": "r²SCAN+rVV10", "program": "dft", "known_error": "These runs use's own PAW data, which differ from the ground state's."}, "notes": ["The gradients are for atoms at rest. Vzz is the tensor's principal value of largest size. A coupling is the size of eQVzz/h, for the isotope's tabulated quadrupole moment Q (Stone, IAEA, INDC(NDS)-0833, 2021). A site's number counts its element's sites in the structure's order.", "Spin–orbit coupling is left out, which can move the gradients at and beside Hg and I. In our tests it moved some heavy elements' by next to nothing, and Bi's in Bi₂Se₃ by over half.", "We haven't compared a gradient at Hg with measurement, so the known error doesn't cover it.", "The remaining notes are on the crystal's structure and ground state.", "The gap of a halide in r²SCAN+rVV10 is typically 25 to 35% too narrow, by our tests.", "With spin–orbit coupling a gap in r²SCAN+rVV10 is usually too narrow, so it needn't be nearer the real one than the gap without."], "caution": "Some of these results are doubtful; see the notes after them.", "values": {"sites": {"K1": {"Vzz_1e21_V_per_m2": 0.81, "asymmetry": 0.61, "isotope": "39K", "quadrupole_coupling_size_MHz": 1.18, "highest_NQR_line_MHz": 0.623}, "K2": {"Vzz_1e21_V_per_m2": -0.55, "asymmetry": 0.5, "isotope": "39K", "quadrupole_coupling_size_MHz": 0.801, "highest_NQR_line_MHz": 0.416}, "Mg": {"Vzz_1e21_V_per_m2": -1.35, "asymmetry": 0.49, "isotope": "25Mg", "quadrupole_coupling_size_MHz": 6.51, "highest_NQR_line_MHz": 1.87}, "Hg": {"Vzz_1e21_V_per_m2": -29.4, "asymmetry": 0.53, "Vzz_axis": "at 23° to its shortest bond (to I)", "isotope": "201Hg", "quadrupole_coupling_size_MHz": 275, "highest_NQR_line_MHz": 144}, "I1": {"Vzz_1e21_V_per_m2": 64.6, "asymmetry": 0.22, "isotope": "127I", "quadrupole_coupling_size_MHz": 1075, "highest_NQR_line_MHz": 319}, "I2": {"Vzz_1e21_V_per_m2": -20.7, "asymmetry": 0.74, "isotope": "127I", "quadrupole_coupling_size_MHz": 344, "highest_NQR_line_MHz": 95.1}, "I3": {"Vzz_1e21_V_per_m2": 65.4, "asymmetry": 0.06, "isotope": "127I", "quadrupole_coupling_size_MHz": 1088, "highest_NQR_line_MHz": 326}, "I4": {"Vzz_1e21_V_per_m2": 24.3, "asymmetry": 0.22, "isotope": "127I", "quadrupole_coupling_size_MHz": 403, "highest_NQR_line_MHz": 120}, "I5": {"Vzz_1e21_V_per_m2": -23.6, "asymmetry": 0.83, "isotope": "127I", "quadrupole_coupling_size_MHz": 393, "highest_NQR_line_MHz": 107}, "I6": {"Vzz_1e21_V_per_m2": 20.2, "asymmetry": 0.14, "isotope": "127I", "quadrupole_coupling_size_MHz": 335, "highest_NQR_line_MHz": 100}}}, "structure": {"cell": {"a": 6.841, "b": 8.011, "c": 8.786, "alpha": 89.19, "beta": 78.08, "gamma": 65.71}, "sites": [["K", "1a", 0, 0, 0], ["K", "1a", 0.1978, 0.3024, 0.4689], ["Mg", "1a", 0.7442, 0.5688, 0.1496], ["Hg", "1a", 0.3784, 0.4314, 0.7993], ["I", "1a", 0.1804, 0.7263, 0.6414], ["I", "1a", 0.1605, 0.5579, 0.138], ["I", "1a", 0.4859, 0.0685, 0.7471], ["I", "1a", 0.4658, 0.9239, 0.2007], ["I", "1a", 0.7932, 0.4423, 0.8439], ["I", "1a", 0.7394, 0.3032, 0.343]], "relaxed_in": "r²SCAN+rVV10", "starting_structure": "a calculated one from the Alexandria database"}, "ground_state": {"method": "r²SCAN+rVV10", "program": "dft", "energy_above_hull_meV_per_atom": 43, "magnetic_order": "none"}, "notes_on_the_results": {"notes": ["Where the asymmetry is near 1, Vzz's sign and axis say little.", "The remaining notes are on the crystal's structure and ground state.", "The crystal's relaxation moved far from the starting structure."]}, "run_times": {"this_property": ["r²SCAN+rVV10 single point with electric field gradients (10 atoms, 120 k-points): 1.7 min on 4 vCPUs (Intel Xeon)."]}}